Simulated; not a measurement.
{"property": "formation energy and charge levels of a defect in a 2D semiconductor or insulator", "host": "monolayer SnS (puckered)", "formula": "SnS", "defect": "Sb on a site of Sn beside a vacancy on a site of S", "symbol": "Sb_Sn–v_S", "series": ["Atoms on a site of Sn, beside a vacancy on a site of S, in monolayer SnS, with what is put in changing", "Monolayers with Sb on the site of a cation beside a vacancy on the site of an anion, with the host changing"], "method": "Plane-wave PAW DFT in our DFT code, on a free-standing monolayer that repeats only in its plane, with no symmetry and no vibrations. r²SCAN+rVV10 made 76 rough relaxations in a cell of 48 sites at one k-point, from different sites, remade bonds, random moves and net spins, and from the lowest neutral shapes among 120 relaxations in a learned potential. The search had no starts from the learned potential PET-MAD. In 3,051 other cases its starts gave a neutral form over 0.1 eV (4% of a typical gap) below the other first starts' in 1.0%, and such a form of another defect in 2.4%. That test covered only neutral states. r²SCAN+rVV10 relaxed the lowest few at each charge in the main cell of 100 sites at Γ, and HSE06, which has no dispersion here, relaxed the lowest few of those, and each charge's shape at the next. r²SCAN+rVV10 also tried HSE06's lowest. rev-vdW-DF2 relaxed only r²SCAN+rVV10's lowest, or failing that HSE06's. Each of these three functionals has its own lattice, which is held. Forces were brought under 0.025 eV/Å. The charges from −2 to +2 were tried. The screened hybrid is a single point on HSE06's structure. It is r²SCAN with a share of exact exchange that follows the sheet's calculated screening, from 10% at short range to 100% at long range. Spin–orbit coupling is only in the values that name it, which are single points with any moment along the normal. Each listed charge's lowest state in the main cell was tested by our DFT code's search for lower electronic states. A charged cell is corrected to a lone defect by our own form of the dielectric-slab correction (after Komsa and others, Phys. Rev. X 4, 031044), with r²SCAN+rVV10's static polarisabilities and the far atoms' potentials. The large cell has 196 sites.", "lab_check_and_known_error": "This kind missed its lab check for levels, sites and ionisation energies, and passed it for the type of doping. The levels were measured by tunnelling in Mo and W dichalcogenides on substrates, while these sheets are free, and are themselves uncertain by 0.1 to 0.35 eV. With spin–orbit shifts added, HSE06's one-electron levels missed 21 measured depths by 0.30 eV on average (14% of the gap, against a mark of 10%), mostly by being shallower, and ordered 87% of clearly different pairs rightly. Its charge transition levels missed 12 by 0.29 eV (15%), the screened hybrid's by 0.27 (14%), and both ordered only 55% rightly. HSE06 had the measured type of doping in 24 of 26 cases, and the site, shape or spin in 10 of 14, some of them measured on thicker crystals, and two hosts' ionisation energies missed by 3% on average. Before doubtful measurements were set aside those were 25 of 29, 10 of 15 and, for three hosts, 6%. No formation energy was checked against a measurement. In r²SCAN+rVV10, and mostly in Mo and W dichalcogenides, a cell about twice as large moved formation energies and levels by 0.02 eV on average (under 1% of the mean energy or gap), though a shallow carrier's can move by 0.2. In that functional VASP repeated 49 formation energies to 0.02 eV on average (0.7% of their mean size), and 99 levels to under 0.01 eV (0.3% of the gap). In 59 cases from across this kind, a search with three times the starts found an HSE06 state that was over 0.1 eV lower (4% of a typical gap) at 10 of 195 charges, by up to 0.85 eV, though at none in a Mo or W dichalcogenide.", "definitions": "A defect counts as named while its guests stay near their sites and no other atom leaves its own by most of a bond. Other defects of the same atoms, such as swaps, weren't searched in full. Charge transition levels are thermodynamic, between the lowest shapes and spins found at each charge, and include the weakly screened energy of charging a sheet in vacuum. Of the band gaps, only the screened hybrid's and G₀W₀'s have that energy too, so a level just beyond another method's edge (a negative depth) can be inside a free sheet's gap. The screened hybrid's depths can be a few tenths of an eV too large, as its gap is mostly wider than G₀W₀'s and lacks spin–orbit coupling. A substrate or a dielectric would narrow the gap, and make donors and acceptors shallower. A carrier spreads over the cell if its mean weight on the outer half of the atoms is over 60% of that on all. A charge that is only such a carrier isn't counted, and a method that doesn't hold a charge has no value for its levels. A defect that is positive at mid-gap acts as a donor, and one that is negative as an acceptor, while a neutral one may still be a deep trap. There two charges are given where a level lies within 0.1 eV, and a neutral defect's spread carrier counts as given up. The screening length is 2π times the in-plane polarisability. One-electron levels are Kohn–Sham eigenvalues above that method's valence band, aligned by the far atoms with no charge correction. They're among the ten bands on either side of the last filled one, less those that spread over the cell. Without spin or spin–orbit coupling each holds two electrons. HSE06's solid reservoirs have r²SCAN+rVV10's cells, which are scaled to its own minimum unless they hold layers, chains or molecules. In a limit that is rich in one of the host's elements, the monolayer sets the other's, and no further compound is considered. A method in which the monolayer is unstable against its elements has no such limits. Heights count from the bent sheet, and nearest atoms are in Å from the defect's middle, with z along the normal. Moments are Hirshfeld's. A small v is a vacancy.", "notes": ["Sb_Sn–v_S(+2) bends or strains the whole cell, so its energy depends on the cell's size.", "Sb_Sn–v_S(+2) fits the model of its charge poorly, so its correction is less sure.", "At the charge -2 the atoms ended in HSE06 as another defect than when neutral, or didn't settle, so the levels and the stable charges leave it out.", "In the screened hybrid the charge +2 isn't listed as stable, since it's the lowest only at Fermi levels where the perfect sheet itself traps carriers, or within 0.05 eV of those."], "host_values": {"lattice_constants_Å": {"HSE06": [3.965, 4.439], "r²SCAN+rVV10": [3.959, 4.353], "rev-vdW-DF2": [4.053, 4.243]}, "bonds_in_HSE06_Å": {"Sn–S": [2.57, 2.66]}, "band_gap_eV": {"HSE06": 2.23, "screened hybrid": 3.08, "r²SCAN+rVV10": 1.87, "rev-vdW-DF2": 1.51, "r²SCAN+rVV10 with spin–orbit coupling": 1.79, "G₀W₀ from r²SCAN, on HSE06's structure": 3.07}, "valence_band_from_the_vacuum_eV": {"HSE06": -5.21, "screened hybrid": -5.67, "r²SCAN+rVV10": -4.95, "rev-vdW-DF2": -4.79, "r²SCAN+rVV10 with spin–orbit coupling": -4.96}, "static_screening_length_in_r²SCAN+rVV10_Å": 79.6, "carriers_trapped_by_the_perfect_sheet": {"about": "In the same cells and methods, the sheet with no defect was searched for a pair of holes or of electrons that traps itself, from joined atoms and broken bonds, and in HSE06 for a single carrier, from a few distortions. A positive depth means that they are lower trapped than in the band, and a negative one that the state is metastable. No barrier to trapping was calculated, and none of this was checked against a measurement.", "states": [{"carriers": "an electron", "structure_in_HSE06": "Of the host's atoms, these have drawn together: S–Sn from 3.37 to 2.67 Å. Of the host's atoms, these have drawn apart: S–Sn from 2.66 to 3.12 Å, S–Sn from 2.66 to 3.15 Å and S–Sn from 2.66 to 3.26 Å. The sheet bends by 0.3 Å across the cell. The largest moment is 0.31 μB, on Sn.", "transition": "(0/-1)", "below_the_conduction_band_eV": {"HSE06": -0.44, "screened hybrid": -0.01}}, {"carriers": "two electrons", "structure_in_HSE06": "Of the host's atoms, these have drawn together: S–Sn from 3.37 to 2.61 Å, S–Sn from 3.37 to 2.69 Å, S–Sn from 3.37 to 2.75 Å and Sn–Sn from 4.16 to 3.01 Å. Of the host's atoms, these have drawn apart: S–Sn from 2.66 to 3.18 Å, S–Sn from 2.66 to 3.24 Å and S–Sn from 2.66 to 3.52 Å. The sheet bends by 0.4 Å across the cell.", "transition": "(0/-2)", "below_the_conduction_band_eV": {"HSE06": -0.16, "screened hybrid": 0.28, "r²SCAN+rVV10": -0.3}}, {"carriers": "a hole", "structure_in_HSE06": "No bond is made or broken. The sheet bends by 0.2 Å across the cell. The largest moment is 0.32 μB, on Sn.", "transition": "(+1/0)", "above_the_valence_band_eV": {"HSE06": -0.15, "screened hybrid": 0.23}}, {"carriers": "two holes", "structure_in_HSE06": "Of the host's atoms, these have drawn together: S–Sn from 3.37 to 2.60 Å (×2). Of the host's atoms, these have drawn apart: S–Sn from 2.66 to 3.47 Å (×2). The sheet bends by 0.5 Å across the cell.", "transition": "(+2/0)", "above_the_valence_band_eV": {"HSE06": -0.08, "screened hybrid": 0.26, "r²SCAN+rVV10": -0.36}}]}, "formation_energy_eV_per_formula_unit": {"HSE06": -0.82, "r²SCAN+rVV10": -0.77, "rev-vdW-DF2": -0.83}}, "formation_energy_when_neutral_eV": {"from solid Sb (R-3m), α-Sn and α-S": {"HSE06": 2.56, "r²SCAN+rVV10": 2.66, "rev-vdW-DF2": 2.61, "r²SCAN+rVV10 in the large cell": 2.67}, "on the two limits": "They are lower bounds, since a guest's own compounds with the host's elements may form first, which can raise them by several eV.", "Sn-rich, with Sb from solid Sb (R-3m)": {"HSE06": 1.74, "r²SCAN+rVV10": 1.89, "rev-vdW-DF2": 1.77}, "S-rich, with Sb from solid Sb (R-3m)": {"HSE06": 1.74, "r²SCAN+rVV10": 1.89, "rev-vdW-DF2": 1.77}}, "energy_to_part_it_into_its_two_neutral_defects_eV": {"HSE06": 1.08, "r²SCAN+rVV10": 1.09, "rev-vdW-DF2": 0.84}, "charge_with_the_Fermi_level_at_mid_gap": {"HSE06": "+1", "screened hybrid": "+1 or 0", "r²SCAN+rVV10": "+1 or 0", "rev-vdW-DF2": "+1 or 0"}, "charges_stable_within_the_gap": {"HSE06": [1, 0, -1], "screened hybrid": [1, 0, -1]}, "charge_transition_levels": [{"transition": "(+2/+1)", "from_the_vacuum_eV": {"HSE06": -5.51, "screened hybrid": -5.54, "r²SCAN+rVV10": -5.47, "rev-vdW-DF2": -5.41, "r²SCAN+rVV10 with spin–orbit coupling": -5.48, "r²SCAN+rVV10 in the large cell": -5.4}, "above_the_valence_band_eV": {"HSE06": -0.3, "screened hybrid": 0.13, "r²SCAN+rVV10": -0.52, "rev-vdW-DF2": -0.62, "r²SCAN+rVV10 with spin–orbit coupling": -0.52, "r²SCAN+rVV10 in the large cell": -0.44}, "below_the_conduction_band_eV": {"HSE06": 2.53, "screened hybrid": 2.95, "r²SCAN+rVV10": 2.39, "rev-vdW-DF2": 2.13, "r²SCAN+rVV10 with spin–orbit coupling": 2.31, "r²SCAN+rVV10 in the large cell": 2.31}, "notes_on_the_results": {"caution": ["In HSE06 and the screened hybrid the perfect sheet's own level for trapped holes is deeper than this one or within 0.2 eV of it, so in this step the defect holds them little better, if at all."]}}, {"transition": "(+1/0)", "from_the_vacuum_eV": {"HSE06": -3.99, "screened hybrid": -4.1, "r²SCAN+rVV10": -4.1, "rev-vdW-DF2": -4.01, "r²SCAN+rVV10 with spin–orbit coupling": -4.12, "r²SCAN+rVV10 in the large cell": -4.1}, "above_the_valence_band_eV": {"HSE06": 1.22, "r²SCAN+rVV10": 0.86, "rev-vdW-DF2": 0.78, "r²SCAN+rVV10 with spin–orbit coupling": 0.84, "r²SCAN+rVV10 in the large cell": 0.85}, "below_the_conduction_band_eV": {"HSE06": 1.01, "screened hybrid": 1.51, "r²SCAN+rVV10": 1.01, "rev-vdW-DF2": 0.73, "r²SCAN+rVV10 with spin–orbit coupling": 0.95, "r²SCAN+rVV10 in the large cell": 1.02}}, {"transition": "(0/-1)", "caution": "Some of these results are doubtful; see the notes after them.", "from_the_vacuum_eV": {"HSE06": -3.42, "screened hybrid": -3.46, "r²SCAN+rVV10": -3.34, "rev-vdW-DF2": -3.39, "r²SCAN+rVV10 with spin–orbit coupling": -3.35, "r²SCAN+rVV10 in the large cell": -3.39}, "below_the_conduction_band_eV": {"HSE06": 0.44, "screened hybrid": 0.87, "r²SCAN+rVV10": 0.25, "rev-vdW-DF2": 0.11, "r²SCAN+rVV10 with spin–orbit coupling": 0.18, "r²SCAN+rVV10 in the large cell": 0.3}, "notes_on_the_results": {"caution": ["At the charge -1 the same atoms were 0.8 eV lower as another defect, in HSE06, which isn't counted."]}}], "agreement_of_the_methods": "HSE06, r²SCAN+rVV10 and rev-vdW-DF2 agree on the sign of the formation energy from the elements, and span 0.10 eV, or 4% of the largest. HSE06, screened hybrid, r²SCAN+rVV10 and rev-vdW-DF2 agree on its charge at mid-gap, though a level lies close to there. From the vacuum, the 4 functionals' (+2/+1) levels span 0.13 eV, or 6% of HSE06's gap. From the vacuum, the 4 functionals' (+1/0) levels span 0.11 eV, or 5% of HSE06's gap. From the vacuum, the 4 functionals' (0/-1) levels span 0.12 eV, or 5% of HSE06's gap.", "states": [{"charge": 2, "method": "HSE06", "net_spin_μB": 1, "structure": "One Sn lies 0.91 Å inwards and 0.51 Å sideways from a site of S, with 3 S at 2.60 (×2) and 2.68 Å and 1 Sb at 3.22 Å. From it, that site's other neighbours are 1 Sn at 3.50 Å. One Sb lies 0.24 Å inwards and 0.09 Å sideways from a site of Sn, with 2 S at 2.44 and 2.46 Å and 1 Sn at 3.22 Å. A site of Sn is empty, and around it S–S is 3.73 Å, against 3.96 Å in the perfect sheet. Of the host's atoms, these have drawn together: S–Sn from 3.37 to 2.61 Å, S–Sn from 3.37 to 2.68 Å and S–Sn from 3.37 to 2.78 Å. Of the host's atoms, these have drawn apart: S–Sn from 2.66 to 3.32 Å, S–Sn from 2.66 to 3.45 Å and S–Sn from 2.66 to 3.91 Å. The sheet bends by 0.2 Å across the cell.", "largest_moments_μB": ["Sb 0.42", "Sn 0.15", "S 0.10"], "Bader_charges_e": ["Sn +0.91", "Sb +0.88"], "one_electron_levels_in_the_gap_eV": {"HSE06": ["0.36: up, filled, 38% on S, 35% on Sn, 27% on Sb", "1.25: down, empty, 35% on Sn, 33% on Sb, 31% on S"], "r²SCAN+rVV10 with spin–orbit coupling": ["0.28: filled", "0.83: empty", "1.64: empty"]}, "charge_correction_eV": 1.95, "nearest_atoms": ["Sn -0.56 -0.69 0.31", "Sb 1.57 1.54 1.25", "S 1.27 -2.12 -0.86", "S 1.67 2.10 -1.12", "S 3.47 -0.02 1.13", "S -1.82 1.30 -0.79", "S -2.45 -2.30 -0.70", "Sn -2.66 1.78 1.65", "S -0.38 4.21 1.08", "Sn 1.53 -3.01 1.61", "S 3.53 4.31 1.06", "Sn -2.55 -3.05 1.78", "Sn 3.40 -0.64 -1.43", "Sn -4.42 -0.60 -1.22", "Sn -0.52 3.54 -1.40"], "next_states_found": [{"higher_by_eV": {"HSE06": 0.02}, "net_spin_μB": 1, "structure": "One Sb lies 0.70 Å inwards and 0.43 Å sideways from a site of Sn, with 2 S at 2.40 and 2.44 Å. A site of S is empty, and around it Sn–Sn is 4.66 Å, against 4.16 Å in the perfect sheet. The two sites are 2.67 Å apart. Of the host's atoms, these have drawn together: S–Sn from 3.37 to 2.71 Å. The sheet bends by 0.3 Å across the cell."}]}, {"charge": 1, "method": "HSE06", "net_spin_μB": 0, "structure": "One Sb lies 0.61 Å inwards and 0.72 Å sideways from a site of Sn, with 2 S at 2.46 and 2.49 Å and 1 Sn at 3.09 Å. A site of S is empty, and around it Sn–Sn is 4.65 Å, against 4.16 Å in the perfect sheet. The two sites are 2.66 Å apart. Of the host's atoms, these have drawn together: S–Sn from 3.37 to 2.72 Å. The sheet bends by 0.3 Å across the cell.", "Bader_charges_e": ["Sb +0.59"], "one_electron_levels_in_the_gap_eV": {"HSE06": ["0.09: filled, 38% on Sn, 33% on S, 29% on Sb"], "r²SCAN+rVV10 with spin–orbit coupling": ["0.03 (×2): filled"]}, "charge_correction_eV": 0.49, "nearest_atoms": ["Sb 0.78 0.57 0.64", "S 1.19 1.77 -1.47", "S 2.99 -0.57 0.66", "Sn -0.58 -1.01 -1.63", "Sn -3.00 1.58 1.39", "S -2.61 -2.54 -0.90", "Sn -2.66 -3.29 1.54", "Sn 1.19 -3.27 1.13", "S 3.16 3.86 0.91", "S -0.75 3.92 0.93", "S -2.70 1.65 -1.14", "Sn 5.00 1.26 1.21", "Sn 3.22 -1.25 -1.84"], "next_states_found": [{"higher_by_eV": {"HSE06": 0.32}, "net_spin_μB": 0, "structure": "One Sn lies 0.51 Å inwards and 0.45 Å sideways from a site of S, with 2 S at 2.58 and 2.60 Å, 1 Sb at 2.93 Å and 2 Sn at 3.29 and 3.33 Å. From it, that site's other neighbours are 1 Sn at 3.40 Å. One S lies 0.28 Å inwards and 1.24 Å sideways from a site of S, with 3 Sn at 2.58, 2.61 and 2.66 Å. From it, that site's other neighbours are 1 Sn at 4.14 Å. One Sb lies 0.15 Å inwards and 0.19 Å sideways from a site of Sn, with 2 S at 2.46 and 2.48 Å and 1 Sn at 2.93 Å. A site of Sn is empty, and around it S–S is 4.04 Å, against 3.96 Å in the perfect sheet. Of the host's atoms, these have drawn together: S–Sn from 3.37 to 2.61 Å, S–Sn from 3.37 to 2.66 Å, S–Sn from 3.37 to 2.76 Å, S–Sn from 3.37 to 2.79 Å and S–Sn from 3.37 to 2.80 Å. Of the host's atoms, these have drawn apart: S–Sn from 2.66 to 3.49 Å and S–Sn from 2.66 to 3.55 Å. The sheet bends by 0.2 Å across the cell."}]}, {"charge": 0, "method": "HSE06", "net_spin_μB": 1, "structure": "One Sb lies 1.24 Å sideways from a site of S, with 1 S at 2.49 Å and 2 Sn at 3.00 and 3.11 Å. A site of Sn is empty, and around it S–S is 3.81 Å, against 3.66 Å in the perfect sheet. The two sites are 2.66 Å apart. The sheet bends by 0.2 Å across the cell.", "largest_moments_μB": ["Sb 0.35", "Sn 0.26", "S 0.06"], "Bader_charges_e": ["Sb +0.24"], "one_electron_levels_in_the_gap_eV": {"HSE06": ["0.37: up, filled, 40% on Sn, 38% on S, 22% on Sb", "1.20: down, empty, 42% on Sn, 29% on S, 29% on Sb"], "r²SCAN+rVV10 with spin–orbit coupling": ["0.28: filled", "0.82: empty", "1.74: empty"]}, "nearest_atoms": ["Sb -0.02 -0.06 0.94", "S 0.82 1.28 -0.99", "Sn -2.91 1.09 1.13", "Sn -0.89 -1.32 -1.64", "S 3.05 -1.13 0.95", "Sn 0.95 -3.46 1.14", "S 2.93 3.57 1.23", "Sn -2.90 -3.53 1.31", "S -1.05 3.65 1.00", "S -2.91 -2.99 -1.17", "Sn 4.85 0.69 1.46", "S -4.85 -0.71 0.95", "S 1.02 -3.14 -1.39", "Sn 2.88 3.04 -1.25", "S -2.98 1.53 -1.35"]}, {"charge": -1, "method": "HSE06", "net_spin_μB": 0, "structure": "One Sb lies 0.55 Å inwards and 0.32 Å sideways from a site of Sn, with 2 S at 2.47 and 2.49 Å and 1 Sn at 3.05 Å. A site of S is empty, and around it Sn–Sn is 3.24 Å, against 4.16 Å in the perfect sheet. The two sites are 2.66 Å apart. Of the host's atoms, these have drawn together: S–Sn from 3.37 to 2.71 Å. Of the host's atoms, these have drawn apart: S–Sn from 2.66 to 3.14 Å, S–Sn from 2.66 to 3.36 Å and S–Sn from 2.66 to 3.44 Å. The sheet bends by 0.2 Å across the cell.", "Bader_charges_e": ["Sb +0.58"], "one_electron_levels_in_the_gap_eV": {"HSE06": ["0.28: filled, 42% on Sn, 34% on S, 25% on Sb", "0.59: filled, 69% on Sn, 27% on S", "2.10: empty, 61% on Sn, 33% on S, 6% on Sb"], "r²SCAN+rVV10 with spin–orbit coupling": ["0.24 (×2): filled", "0.52 (×2): filled", "1.68 (×2): empty"]}, "charge_correction_eV": 0.5, "nearest_atoms": ["Sb 0.92 0.72 0.78", "Sn -2.70 0.30 1.28", "Sn -0.82 -1.05 -0.99", "S 1.16 1.74 -1.45", "S 3.03 -0.60 0.75", "Sn -2.67 -3.06 1.10", "S -0.90 3.66 1.00", "Sn 1.17 -3.38 1.36", "S 3.08 3.76 0.92", "S -2.79 1.35 -1.06", "S 1.12 -2.96 -1.13", "Sn 3.06 -1.31 -1.72", "Sn -0.99 3.29 -1.52", "Sn 5.00 1.22 1.23"]}], "lowest_neutral_shapes_of_the_search": [{"method": "r²SCAN+rVV10, roughly, in the small cell", "above_the_lowest_eV": 0.0, "net_spin_μB": 1, "structure": "One Sb lies 1.25 Å sideways from a site of S, with 1 S at 2.51 Å and 2 Sn at 3.00 and 3.13 Å. A site of Sn is empty, and around it S–S is 3.73 Å, against 3.62 Å in the perfect sheet. The two sites are 2.67 Å apart."}, {"method": "r²SCAN+rVV10, roughly, in the small cell", "above_the_lowest_eV": 0.4, "net_spin_μB": 1, "structure": "One Sn lies 0.27 Å inwards and 0.39 Å sideways from a site of S, with 1 S at 2.63 Å, 1 Sb at 2.89 Å and 3 Sn at 3.07, 3.12 and 3.20 Å. One Sb lies 0.07 Å inwards and 0.11 Å sideways from a site of Sn, with 2 S at 2.48 and 2.50 Å and 1 Sn at 2.89 Å. A site of Sn is empty, and around it S–S is 3.89 Å, against 3.96 Å in the perfect sheet. The sheet bends by 0.2 Å across the cell."}], "run_times": ["r²SCAN+rVV10 single point in our DFT code (48 atoms): 20 s on 4 vCPUs (AMD EPYC).", "r²SCAN+rVV10 rough relaxations of the search, up to eight in turn, in our DFT code, 16 runs (47 atoms): 124 to 1,459 s each on 4 vCPUs (AMD EPYC 9755).", "relaxations with a learned potential, and not DFT (47 atoms): 6 s on one shared H100.", "r²SCAN+rVV10 single point in our DFT code, 7 runs (99 to 100 atoms): 27 to 162 s each on 16 vCPUs (AMD EPYC, AMD EPYC 9755).", "r²SCAN+rVV10 relaxation in our DFT code, 10 runs (99 atoms): 167 to 377 s each on 16 vCPUs (AMD EPYC 9755).", "HSE06 single point in our DFT code (100 atoms): 14 s on one H100.", "HSE06 relaxation in our DFT code, 17 runs (99 atoms): 14 to 38 s each on one H100.", "HSE06 search for a lower electronic state in our DFT code, 6 runs (99 atoms): 27 to 39 s each on one H100.", "r²SCAN+rVV10 search for a lower electronic state in our DFT code, 6 runs (99 atoms): 219 to 498 s each on 16 vCPUs (AMD EPYC 9755).", "screened hybrid single point in our DFT code (100 atoms): 29 s on one H100.", "screened hybrid single point with a search for a lower electronic state in our DFT code, 5 runs (99 atoms): 37 to 106 s each on one H100.", "rev-vdW-DF2 single point in our DFT code (100 atoms): 29 s on 16 vCPUs (AMD EPYC).", "rev-vdW-DF2 relaxation with a search for a lower electronic state in our DFT code, 5 runs (99 atoms): 162 to 288 s each on 16 vCPUs (AMD EPYC 9755).", "r²SCAN+rVV10 spin–orbit single point in our DFT code (100 atoms): 15 s on one H200.", "r²SCAN+rVV10 spin–orbit single point with a search for a lower electronic state in our DFT code, 5 runs (99 atoms): 14 to 33 s each on one H100.", "r²SCAN+rVV10 single point in our DFT code (196 atoms): 10 s on one H200.", "r²SCAN+rVV10 relaxation in our DFT code, 5 runs (195 atoms): 16 to 31 s each on one H100."]}